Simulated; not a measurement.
{"formula": "Y2IrO6", "space_group": "P2_1/c", "property": "lattice thermal conductivity", "of": {"temperature_K": 600}, "method": {"name": "the phonons' Boltzmann equation with three-phonon, four-phonon and isotope scattering but none by spins, and wave-like tunnelling between branches, on forces from r²SCAN", "program": "The DFT code, phono3py 4.13 and FourPhonon 1.3, with our own scripts for the force constants", "known_error": "In our test of r²SCAN near 300 K on 7 crystals with such strongly damped phonons, it was typically a factor of 1.4 from the measured value, and mostly too low. None of those was a metal or a magnet, or held hydrogen."}, "notes": ["The crystal is taken as perfectly ordered, and any mixing of its elements on one kind of site, as in a solid solution, would usually lower the conductivity, and greatly if their masses differ widely.", "The conductivity is a mean over directions, for the perfect lattice as it is at 0 K, whether or not that survives to this temperature.", "The force constants were fitted to the forces in 78 randomly displaced supercells, with Born charges found by perturbation theory with PBEsol+U, on the crystal as relaxed in that, with a U of 2.5 eV on Ir.", "The forces are those of the antiferromagnetic state that was calculated, at 0 K. Heat that the spins carry is left out, and so is their scattering of phonons. That scattering would lower the lattice's part, above all where the spins are disordered. In our test at 300 K, MnF₂, MnO and MnTe, and NiO and Fe₂O₃ with a U, came out at 0.7 to 1.4 times their measured conductivities, but Cr₂O₃ at 3.4 times.", "The strongest bonds set the cubic forces' share, which says little of a loosely held atom.", "The carriers' medians are weighted by the heat that each mode carries, and that of the free path needn't be the product of the other two. These medians follow whichever modes still carry the heat, so more scattering can raise them.", "Branches are counted from the lowest at each wavevector.", "The phonons' mesh has 405 wavevectors, and a listed mode's share of the heat is that of all its equivalent wavevectors together. The modes nearest Γ also stand for the longer waves that the mesh misses, so their shares, and those of the lowest frequencies, depend on the mesh.", "Tunnelling between branches is in the conductivity, and is left out of the shares of the heat and of the medians.", "The grains' walls are taken to scatter every phonon. The values by axis within one grain have the bulk crystal's tunnelling.", "The heat capacity and the diffusivity too are the vibrations' alone.", "Wavevectors q are in the reciprocal axes of the conventional cell.", "The values leave out spin–orbit coupling.", "The remaining notes are on the crystal's structure and ground state.", "The magnetic orders were compared without spin–orbit coupling, which is strong on Ir, and can change which is lowest.", "r²SCAN can choose the wrong magnetic order, or give one to a crystal that really has none."], "caution": "Some of these results are doubtful; see the notes after them.", "values": {"conductivity_W_per_m_K": 2.0, "conductivity_by_axis_W_per_m_K": {"a": 2.1, "b": 2.5, "c": 1.5}, "principal_conductivities_W_per_m_K": [1.4, 2.2, 2.5], "isotopically_pure_conductivity_W_per_m_K": 2.0, "conductivity_in_100_nm_grains_W_per_m_K": 1.7, "conductivity_by_axis_within_one_100_nm_grain_W_per_m_K": {"a": 1.8, "b": 2.0, "c": 1.3}, "frequency_below_which_heat_is_carried_in_100_nm_grains_cm-1": {"50%": 55, "90%": 235}, "percent_of_heat_by_the_lowest_three_branches_in_100_nm_grains": 65, "lattice_thermal_diffusivity_mm2_per_s": 0.69, "isochoric_heat_capacity_MJ_per_m3_K": 2.96, "heat_carriers": {"median_free_path_nm": 14, "median_speed_km_per_s": 2.4, "median_lifetime_ps": 4.9, "percent_of_heat_capacity_that_carries_half_the_heat": 0.51}, "frequency_below_which_heat_is_carried_cm-1": {"50%": 51, "90%": 177}, "percent_of_heat_by_frequency_cm-1": {"0 to 50": 49, "50 to 100": 30, "100 to 150": 8, "150 to 200": 4, "200 to 250": 1, "250 to 300": 0, "300 to 350": 1, "350 to 400": 1, "400 to 450": 1, "over 450": 4}, "percent_of_heat_by_branch": {"1": 20, "2": 23, "3": 29, "4": 4, "5": 4, "6": 2, "7 to 54": 19}, "modes_that_carry_the_most_heat": [{"branch": 3, "at": "q = (0, 1/9, 0)", "equivalent_wavevectors": 2, "frequency_cm-1": 35, "speed_km_per_s": 5.4, "lifetime_ps": 32, "percent_of_heat": 7.8}, {"branch": 3, "at": "q = (1/9, 1/9, 0)", "equivalent_wavevectors": 4, "frequency_cm-1": 51, "speed_km_per_s": 4.8, "lifetime_ps": 8.9, "percent_of_heat": 3.6}, {"branch": 3, "at": "q = (1/9, 0, 0)", "equivalent_wavevectors": 2, "frequency_cm-1": 32, "speed_km_per_s": 4.2, "lifetime_ps": 17, "percent_of_heat": 3.3}, {"branch": 3, "at": "q = (1/9, 0, −1/5)", "equivalent_wavevectors": 2, "frequency_cm-1": 40, "speed_km_per_s": 4.5, "lifetime_ps": 12, "percent_of_heat": 2.7}, {"branch": 2, "at": "q = (0, 1/9, 0)", "equivalent_wavevectors": 2, "frequency_cm-1": 20, "speed_km_per_s": 3.0, "lifetime_ps": 35, "percent_of_heat": 2.6}, {"branch": 2, "at": "q = (1/9, 1/9, −1/5)", "equivalent_wavevectors": 4, "frequency_cm-1": 29, "speed_km_per_s": 2.7, "lifetime_ps": 18, "percent_of_heat": 2.3}, {"branch": 3, "at": "q = (1/9, 1/9, −1/5)", "equivalent_wavevectors": 4, "frequency_cm-1": 53, "speed_km_per_s": 4.6, "lifetime_ps": 5.8, "percent_of_heat": 2.2}, {"branch": 2, "at": "q = (1/9, 0, 0)", "equivalent_wavevectors": 2, "frequency_cm-1": 25, "speed_km_per_s": 2.9, "lifetime_ps": 23, "percent_of_heat": 2.0}], "heat_capacity_weighted_anharmonic_linewidth_percent_of_frequency": 5.8, "cubic_forces_at_classical_thermal_displacements_percent_of_harmonic": 22, "four_phonon_percent_of_heat_carrying_phonons_scattering": 11, "tunnelling_percent_of_conductivity": 24}, "structure": {"cell": {"a": 5.304, "b": 5.824, "c": 8.869, "beta": 121.13}, "sites": [["Y", "4e", 0.2963, 0.0884, 0.7573], ["Ir", "2a", 0, 0, 0], ["O", "4e", 0.0809, 0.0678, 0.2321], ["O", "4e", 0.2326, 0.7229, 0.0841], ["O", "4e", 0.3506, 0.1664, 0.0524]], "relaxed_in": "r²SCAN", "starting_structure": "a calculated one from the Alexandria database"}, "ground_state": {"method": "r²SCAN", "program": "dft", "energy_above_hull_meV_per_atom": 38, "magnetic_order": "antiferromagnetic"}, "notes_on_the_results": {"notes": ["The direction of the lowest principal value lies 11° from the normal to a and b.", "The conductivity would be 10% higher without four-phonon scattering, and 1% lower in the relaxation-time approximation.", "Our own correction for the longest sound waves, which phono3py's mesh samples poorly, gives 12% of the conductivity.", "Tunnelling isn't calculated again for the mean values without four-phonon scattering, with one isotope of each element and in grains, but is held at 0.48 W/(m K).", "By the fitted force constants, the lowest optical mode at Γ is 77 cm⁻¹, moving the atoms mostly along a, with 51% of its kinetic energy on Ir, 32% on Y and 17% on O; and the lowest mode of the waves that double the cell, at q = (0, 0, 1/2), is 45 cm⁻¹, with 42% of its kinetic energy on Ir, 36% on Y and 21% on O.", "At 600 K its phonons are strongly damped. Heat then also shifts their frequencies, which is left out, and can change the value by a third or more.", "A separate calculation of its harmonic spectrum, by frozen waves, found no imaginary mode at its own wavevectors.", "The remaining notes are on the crystal's structure and ground state.", "Without a U, the gap in r²SCAN of a compound with moments on an open d shell can be several times too narrow."]}, "run_times": {"this_property": ["Drawing of randomly displaced supercells: 2 s on 4 vCPUs (AMD EPYC).", "r²SCAN single point, 82 runs (spin-polarised): from 16 s (54 atoms, 9 k-points) to 1.8 min (90 atoms, 18 k-points) on 16 vCPUs, summing to 50 min.", "PBEsol+U single point, 7 runs (18 atoms, spin-polarised): from 7 s (24 k-points, light settings) to 21 s (40 k-points) on 4 vCPUs (AMD EPYC), summing to 83 s.", "PBEsol+U single point, 2 runs (18 atoms, spin-polarised): 24 s (192 k-points) and 25 s (168 k-points) on 16 vCPUs (AMD EPYC).", "PBEsol+U relaxation (18 atoms, 90 k-points, spin-polarised, 8 steps): 25 s on 16 vCPUs (AMD EPYC).", "PBEsol+U search for the lowest filling of the orbitals (18 atoms, 12 k-points, spin-polarised, light settings): 7 s on 4 vCPUs (AMD EPYC).", "PBEsol+U single point with band energies, 3 runs (18 atoms, 168 k-points, spin-polarised): from 18 s (bands at 44 k-points) to 36 s (bands at 276 k-points) on 16 vCPUs (AMD EPYC), summing to 72 s.", "PBEsol+U DFPT permittivity and Born charges with their ground state (18 atoms, 168 k-points, 384-point k-mesh for the field's response in a reduced basis, spin-polarised): 6.4 min on 32 vCPUs (AMD EPYC).", "phono3py and FourPhonon, phonon Boltzmann transport with three-phonon scattering and randomly sampled four-phonon processes, after a fit of force constants to given forces (18 atoms, 405 three-phonon q-points): 5.5 min on 16 vCPUs (AMD EPYC).", "Together these used 19 vCPU-hours."]}}